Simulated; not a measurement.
{"formula": "Mn(BH4)2", "space_group": "I4_1/acd", "property": "magnetic ground state among collinear orders", "method": {"name": "r²SCAN", "program": "dft", "known_error": "On insulators without a U in our tests, it told rightly whether a magnet has a net moment or is an antiferromagnet in 124 of 135, missed measured ordered moments by 0.4 μB on average, and gave an order to 9 of 22 that really have none. Its competing phases and elements may have used any of our builds. Put on one zero, their energies agreed within 0.13 meV per atom in nine of ten, but about one magnetic run in fifty ended in another state."}, "notes": ["The moments are spins alone, and a site's is that within a sphere whose radius is about 0.4 of its atom's shortest bond."], "caution": "Some of these results are doubtful; see the notes after them.", "structure": {"origin_choice": 2, "cell": {"a": 7.661, "c": 12.021}, "sites": [["Mn", "8a", 0, 0.25, 0.375], ["B", "16e", 0.0209, 0, 0.25], ["H", "32g", 0.0748, 0.0073, 0.8317], ["H", "32g", 0.1149, 0.1275, 0.2376]], "relaxed_in": "r²SCAN", "starting_structure": "a calculated one from the Materials Project"}, "values": {"magnetic_order": "antiferromagnetic", "kind_of_order_is_decided_in_this_method": true, "net_moment_μB_per_formula_unit": 0.0, "site_moments_μB": {"Mn": [3.95, -3.95]}, "list_of_orders": [{"order": "the ground state's order (spins opposed in half of the Mn–Mn pairs at 4.89 Å, all at 5.43 Å and all at 6.06 Å)", "energy_meV_per_magnetic_atom": -42}, {"order": "spins opposed in all of the Mn–Mn pairs at 4.89 Å, none at 5.43 Å and none at 6.06 Å", "energy_meV_per_magnetic_atom": -42}, {"order": "spins opposed in half of the Mn–Mn pairs at 4.89 Å, half at 5.43 Å and all at 6.06 Å", "energy_meV_per_magnetic_atom": -23}, {"order": "spins opposed in half of the Mn–Mn pairs at 4.89 Å, all at 5.43 Å and none at 6.06 Å", "energy_meV_per_magnetic_atom": -23}, {"order": "parallel spins", "energy_meV_per_magnetic_atom": 0}]}, "ground_state": {"method": "r²SCAN", "program": "dft", "energy_above_hull_meV_per_atom": 0}, "notes_on_the_results": {"notes": ["By their coarse meshes of k-points, the list's energies can be several meV off.", "The crystal's relaxation began in space group Fddd with 44 atoms in the primitive cell, and ended within 0.03 Å of the higher symmetry of space group I4_1/acd.", "Spins are opposed in half of the Mn–Mn pairs at 4.87 Å and in all at 5.42 Å. The spins form (101) layers 1.6 Å apart, two up and two down.", "This is the lowest state found from 14 collinear starts. The list's distances and energies, per Mn, are from rougher runs with fewer k-points, on the structure relaxed from parallel spins. With the two compared states relaxed and with the full k-points, this state lies 44 meV per Mn below parallel spins. The list leaves out further states, from −22 up.", "Without a U, the gap in r²SCAN of a compound with moments on an open d shell can be several times too narrow."]}}